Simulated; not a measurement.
{"formula": "MgAgInGa", "space_group": "R3m", "property": "optical response and colour of a metal", "method": {"name": "r²SCAN", "program": "dft", "known_error": "In our tests on 21 metals, its reflectance near 633 nm missed the measured one by 4 percentage points in the median, but by 19 to 28 in copper, TiN and AuAl₂, and in an earlier test by 38 in VN."}, "notes": ["The spectrum is that of independent particles, without local fields or spin–orbit coupling. The free electrons' damping isn't calculated, but taken as 0.1 eV. The transitions between bands are smeared by 0.1 eV, and their lifetimes, which would smooth peaks and dips, are left out.", "A reflectance is a flat surface's at normal incidence, and the colour is that of its mirror reflection in daylight. They and ε are means over polarisations. The film is free-standing and has that mean ε, and the sunlight is AM1.5G. The sphere is far smaller than the wavelength, and a value for a range is a mean over photon energy.", "r²SCAN puts the filled d bands of Ag too high, so any transitions from them begin too low, in a true metal by some tenths of an eV.", "The lowest plasmon is taken as the first energy at which ε₁ rises through zero with an ε₂ under 2, or under 5 if that zero is sharp. The strongest peak of energy loss can lie far higher. Over 8 eV ε₁ often grazes zero, so the plasmon can be many eV wide, and another zero could have counted. Its energy hasn't been tested against measurement."], "structure": {"cell": {"a": 4.499, "c": 14.304}, "sites": [["Mg", "3a", 0, 0, 0], ["Ag", "3a", 0, 0, 0.4136], ["In", "3a", 0, 0, 0.2143], ["Ga", "3a", 0, 0, 0.7951]], "relaxed_in": "r²SCAN", "starting_structure": "a calculated one from the Alexandria database"}, "values": {"unscreened_plasma_energy_of_free_electrons_eV": 6.23, "least_unscreened_plasma_energy_over_polarisations_eV": 5.2, "polarisation_of_plasmon_and_onset": "across c", "lowest_plasmon_eV": 11.56, "interband_onset_eV": null, "reflectance_percent": {"450 nm": 68, "550 nm": 68, "633 nm": 66, "650 nm": 66}, "permittivity_at_633_nm": {"ε1": -6.0, "ε2": 33}, "interband_ε2": {"0.5 eV": 26, "0.75 eV": 35, "1 eV": 33, "1.25 eV": 30, "1.5 eV": 31, "2 eV": 32, "3 eV": 17, "5 eV": 2.3}, "plasmonic_quality_−ε1/ε2_at_633_nm": 0.18, "colour_CIELAB": {"L*": 86, "a*": -1, "b*": -1, "C*": 1}, "sunlight_absorbed_by_an_opaque_piece_percent": 31, "daylight_through_a_10_nm_film_percent": 13, "width_of_hyperbolic_range_eV": 0.0, "absorption_of_a_small_sphere_in_water_um2_per_um3": {"400 to 700 nm": 9.8, "700 to 1350 nm": 3.8}, "mean_interband_ε2_from_800_to_2500_nm": 32}, "ground_state": {"method": "r²SCAN", "program": "dft", "energy_above_hull_meV_per_atom": 53, "magnetic_order": "none"}, "notes_on_the_results": {"notes": ["The free electrons' plasma energy is 6.23 eV (6.7 across c and 5.2 along c). The plasmon is given for light polarised across c, where the crystal conducts best. With the transitions between bands, the lowest plasmon lies at 11.56 eV, where that polarisation's ε₁ rises through zero and ε₂, with the free electrons' part, is 0.65.", "Up to 8 eV, the mean ε₂ of the transitions between bands has local peaks of 36 at 0.8 eV and 33 at 1.7 eV. For light polarised across c, the ε₂ of the transitions between bands is already over 1 at 0.3 eV, the lowest energy that is looked at, so no onset is given. A clear window, in which it stays under 1 just above the plasmon, is looked for only where the plasmon lies under 5 eV.", "At 633 nm, by axis, ε is −11 + 26i across c and 3.3 + 47i along c.", "The absorption of a small sphere of it in water has no strong, clear peak between 0.5 and 5 eV, but rises to 165 μm² per μm³ by 5 eV. The sphere's plasmon needs ε₁ near −3.5 and a small ε₂.", "From 1.07 eV to 2.00 eV, ε₁ is negative for one polarisation and positive for another. But to count as hyperbolic it has to be larger in size than ε₂ in both, and no such range is 0.05 eV wide. Within that stretch it comes nearest at 1.36 eV, where ε is −18 + 34i across c and 21 + 20i along c.", "The remaining notes are on the crystal's structure and ground state.", "The crystal's relaxation began in space group Cm with 4 atoms in the primitive cell, and ended within 0.03 Å of the higher symmetry of space group R3m."]}, "run_times": {"this_property": ["r²SCAN single point with independent-particle optics (4 atoms, 720 k-points, 360-point k-mesh for the optics, 53 bands, k·p interpolation between the k-points): 76 s on 4 vCPUs (AMD EPYC)."]}}